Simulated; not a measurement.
{"formula": "Ga4SiO8", "space_group": "C2/m", "property": "point defect", "of": {"defect": "O vacancy", "site": ["O", "4i", 0.3544, 0, 0.5367]}, "method": {"name": "HSE06 supercell at one k-point, with the atoms held where r²SCAN left them after a search in PBEsol, and corrected for its size", "program": "VASP 6.6.1, with our DFT code for the band gap and the permittivities, and pydefect 0.10.1 for the correction", "known_error": "Seven anion vacancies' levels were 0.5 eV from measured ones on average."}, "notes": ["Only the nearest neighbours are listed, so longer bonds may be left out.", "The remaining notes are on the crystal's structure and ground state.", "The gap in r²SCAN is typically 20 to 30% too narrow, by our tests."], "caution": "Some of these results are doubtful; see the notes after them.", "values": {"host_band_gap_eV": 4.59, "stable_charges": [2, 0], "further_charges_may_be_stable": true, "transition_levels": [{"charges": "+2/0", "above_valence_band_eV": 2.84, "below_conduction_band_eV": 1.75}]}, "structure": {"cell": {"a": 12.291, "b": 2.942, "c": 9.311, "beta": 126.2}, "sites": [["Ga", "4i", 0.2435, 0, 0.6434], ["Ga", "4i", 0.461, 0, 0.2774], ["Si", "2a", 0, 0, 0], ["O", "4i", 0.1156, 0, 0.7031], ["O", "4i", 0.1523, 0, 0.2066], ["O", "4i", 0.3544, 0, 0.5367], ["O", "4i", 0.4447, 0, 0.0681]], "relaxed_in": "r²SCAN", "starting_structure": "a calculated one from the Alexandria database"}, "ground_state": {"method": "r²SCAN", "program": "our DFT code", "energy_above_hull_meV_per_atom": 65, "magnetic_order": "none"}, "notes_on_the_results": {"notes": ["Charges from +2 to 0 were calculated, in a supercell of 78 atoms whose images lie 9.6 Å apart. There, at one mean-value k-point, away from Γ, VASP relaxed ten defect structures with PBEsol, and then, with r²SCAN, the best at each charge that the defect held. A relaxation stops, often at its first step in the second functional, once it is predicted to gain under 4 meV more in the first or 8 meV in the second, and that gain is counted. One that runs out of steps may have up to 50 meV left. The size correction (after Kumagai and Oba) uses a static permittivity of 8.8 to 12.5 by axis. Of three sites it is on the one that is lowest at a charge of +2, by 0.05 and 1.74 eV in PBEsol. Its other charges were started only there, and on another site its levels may differ. Of the four sites that O has, only three were calculated.", "VASP then ran HSE06 on three of the defect's structures and on the perfect cell, with the atoms held. Those are the states that were stable in r²SCAN or might become so, and the hybrid hasn't tested any other charge. The valence-band top is the perfect cell's highest level, moved by r²SCAN's step from its k-point to the true top, and the gap of 4.6 eV is HSE06's by our DFT code.", "As the Fermi level rises through the gap, the defect's charge goes from +2 to 0. (+2/0) lies 2.84 eV above the valence-band top and 1.75 eV below the conduction-band bottom. It takes more than one electron at once (negative U), and there the charge +1 lies 0.42 eV higher. No negative state was found to be stable in the gap.", "Counting from the valence-band top, the study from r²SCAN's energies, in the same gap, has (+2/0) at 2.78 eV.", "At a charge of +2, one Ga atom nearby moves 1.3 Å away from the site, and then has 4 O at 1.82 to 2.11 Å. At a charge of 0, its 4 nearest Ga (at first 1.87 to 2.11 Å away) move by up to 0.1 Å outwards and 0.4 Å inwards.", "No run was made at a negative charge, since the search stops where PBEsol shows no level of the defect's own for more electrons, so such a state isn't ruled out.", "HSE06 often makes so wide a gap too narrow, by a few tenths of an eV or, in the widest, by over 2 eV, so levels may lie further from one edge or both than is given, and one just inside the true gap may be missed."]}, "run_times": {"this_property": ["Our DFT code, r²SCAN single point (13 atoms, 81 k-points): 6 s on 4 vCPUs (AMD EPYC).", "Our DFT code, HSE06 single point with band energies (13 atoms, 48 k-points, bands at 1 k-point): 34 s on 16 vCPUs (AMD EPYC).", "Our DFT code, r²SCAN single point with band energies (13 atoms, 144 k-points, bands at 4 k-points): 9 s on 4 vCPUs (AMD EPYC).", "Our DFT code, r²SCAN DFPT Γ-point phonons, permittivity and Born charges with their ground state (13 atoms, 81 k-points, further k-points of its own for the field's response): 24 s on 16 vCPUs (AMD EPYC).", "pydefect, finite-size charge corrections, 10 runs: 2 to 3 s each on 4 vCPUs (AMD EPYC), summing to 29 s.", "Its runs, timed or not, include those on the perfect crystal, and the semilocal search for the defect's structures."]}}